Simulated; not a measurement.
{"film": "NbSi2", "face": "NbSi₂(10-12)", "precursor": "Nb(CH3O)5", "co_reactants": ["SiHCl3", "H2"], "about": "A calculated cycle of thermal atomic layer deposition (ALD), in growth on one face of the film itself, so it says nothing of nucleation on another material. Its values are calculated, and use a measurement only where they say so. The precursor and the process may never have been tried, and volatility wasn't calculated. * marks an adsorbed species, (g) a gas and (s) a solid. Formulas show which atoms are joined, and no multiple bonds.", "caveat": "In rev-vdW-DF2's tests of this slab with Cl, CO and an adatom, a finer k-mesh than the energies' moved an energy of adsorption by up to 0.006 eV (0.5%), a wider cell (where the site was the same) by 0.01 eV (1.0%), and more held layers by 0.03 eV (2.5%), where the percentages are of those energies' mean size.", "series": ["Thermal ALD on NbSi₂(10-12) with SiHCl3 and then H2, in which the metal's precursor changes", "Thermal ALD on NbSi₂(10-12) from Nb(CH3O)5, in which the co-reactant changes", "Thermal ALD from Nb(CH3O)5 and SiHCl3 and then H2, in which the film or its face changes"], "conditions": "Nb(CH3O)5 at 10 Pa for 2 s, then SiHCl3 at 100 Pa for 10 s, then H2 at 100 Pa for 10 s, each followed by 5 s in vacuum. Single Nb(CH3O)5 units are in equilibrium with larger molecules, which are taken to land as such units with no barrier.", "method": {"slab": "The slab was cut from the crystal at rev-vdW-DF2's lattice (a = 4.810, c = 6.607 Å), and is 7.6 Å thick, with its lowest 52% of atoms held and Si outermost. In rev-vdW-DF2 it had the lowest surface energy, by only 1 to 3%, of 24 endings of 6 low-index faces that aren't polar, each in its smallest cell, at chemical potentials midway between those of the film's equilibria with its two neighbouring solids.", "dft": "Plane-wave PAW DFT in our DFT code. Each adsorbed fragment and each step was calculated alone on a slab about 11 to 14 Å wide. Learned potentials proposed poses and paths, and rev-vdW-DF2 gave the structures and the adsorbates' harmonic vibrations. r²SCAN+rVV10, optB88-vdW and RPBE are single points on those. optB88-vdW is close kin to rev-vdW-DF2, so their agreement shows little. RPBE has no dispersion, and can leave a molecule unbound on those structures, which acts as a false barrier to its landing, so its kinetics means little for bulky precursors.", "network": "The steps were listed by rule: the loss of each ligand, the scissions of small fragments, chosen transfers of H and of ligands, and the ways to volatile products. A step outside that list may be faster. A metal complex or silane that any of our cycles doses is taken only in the pose in which it lands, even where a step makes it on the face. Some have a form that is lower by 0.2 to about 2 eV, so such a step can be far too slow. No step here joins C* to C2*, which can matter. ", "rates": "Harmonic transition-state theory, on the adsorbates' own modes less a saddle's lowest, with those under 50 cm⁻¹ raised to that, and ideal gases with their full entropy. There's no tunnelling, and equivalent paths count once. Diffusion and a molecule's landing in its adsorbed state are assumed to have no barrier. An atom joins or leaves a solid, with no barrier, as a bare adatom. On a flat face a lone one usually lies well above the solid, so the last ligand may leave more easily at a real step or island. A metal atom can also do so with one of the face's O, as at a kink, and in a further run with one halogen. Either can give etching, which may or may not be real. Where DFT's layers of a compound film's own elements, or of Al or Zn, gather into islands, atoms also pass straight between those and the solids, which can speed etching as well as growth, though a step's values are a lone adatom's. Other atoms first have to leave theirs.", "simulation": "Our own mean-field rate equations, with 15 sites a nm² and nothing fitted to measurements, ran from the clean face for up to 100 cycles. Residues can go on building up for thousands, so even a growth that isn't marked as still changing may later fall, or stop. By-products never return, one with a metal, Si or B but no C or H leaves no faster than its vapour pressure in that functional allows (where it isn't also a reactant, and the calculated solids and 100 Pa of O2 can make it up; RPBE's is often many powers of ten above the others', and can give false etching), and the face keeps its structure. In a cycle, residues stay on top and block the face, and a solid that their chemical potentials favour is only noted. The precursor was also run by itself, on the steps that all its cycles on this face share, and once more with its metal's carbides, nitrides, oxides and phosphides free to grow and one atomic layer of the film within reach. Any carbon of its own can also become graphite, with no barrier, in a third such run, and in no other. In those three its own O, and its N except on a nitride, are crowded as its other fragments are. No other solid has a surface of its own, so the model can miss the growth of an oxide that ends a real window. The cycles ended sooner only where they repeated exactly, or were very slow to integrate. Any others are marked as still changing if their deposit varied by over 5% plus 0.005 atoms a nm² in the last 30, unless they swing. A swing's mean can depend on the time steps. The metal and each calculated compound of the film's two elements can grow, with no barrier to nucleation or to mixing, though a bare metal atom reaches a compound only through its pure solid, and one atomic layer of the earlier film can react in each cycle, or in the whole of a reactant's run by itself. Many windows rest on that depth. Si or B that nothing takes up stays adsorbed, so its dose limits itself by assumption. Bare foreign adatoms that are under 1e-20 a site name no solid, unless the face also holds islands of them, or bare carbon chains.", "crowding": "A fragment's binding weakens as in DFT's layers of it, or of one with the same two or more atoms other than H, and steeply beyond the densest, which a small cell can make too sharp for a large ligand. Any other, and NH3, is raised by the layer's spreading pressure times its van der Waals footprint, and if it's volatile by at most its binding. Any attraction in DFT's layers is left out, unless single atoms gather into islands. A gas with a calculated vapour pressure counts as volatile above 1e-4 Pa, a sharp switch that can itself start or stop the growth. Only this cycle's own layers lend their curves, so another cycle on this face may crowd the same fragment differently. A molecule that may lie on top of the layer takes almost no room, so one that evaporates slowly can pile up past a layer. A metal complex's saddle is raised as its reactants are, and any other by the mean of its two sides. There are no hydrogen bonds between unlike species, so NH3 and H2O are hindered too much. In 5678 of our rev-vdW-DF2 calculations of a fragment or a saddle in a layer of another, made after this rule was chosen, the mean rise was 0.52 eV, and 0.80 eV by this rule, whose mean error was 0.50 eV (77% of the rises' mean size). 40% of those layers were of O, CO, Cl or F, and 75% on pure metals. A full layer can jam, since a step's products need their whole size in it, which can give a false lack of growth. Growth can be very sensitive to those sizes: making one residue 7% smaller cut one cycle's a hundredfold, and giving fragments that differ only in H their own sizes, in place of one, moved some onsets by over 200 K, in several functionals alike. The model also assumes that H crowds only H, that bare metal atoms crowd only each other, that a co-reactant's own O, N, halogen, Si, B, Al or Zn species crowd only each other (but for O beside a halide or oxide precursor), and that all the rest crowd each other. In DFT's layers those groups do crowd each other. The assumption stands in for a real layer's defects and for reactions on top of it, so the groups' amounts can add up to more than a real face holds. One further run has a single group."}, "checks_against_measurements": ["This model missed our pass mark against published processes (70% of each outcome right, and temperatures within 50 K, better than guessing their median and 75% in order). So did an earlier version, whose cases guided its changes. It ran at its own doses, on flat faces, and is fitted to no case, but wasn't built blind to any. Growth counted, self-limited or not, at any temperature that the paper tried, unless one foreign solid stayed favoured. The figures are rev-vdW-DF2's. Its new cases are too few for a pass. Of 6 processes that grew the metal, it grew it in 3, but all of those are just old cases with one more dose. In 6 that grew an oxide or a nitride, it grew no metal, but nothing else either. For 7 precursors, its temperatures of decomposition were a mean 219 K from the published ones (42% of the absolute temperature; +162 K with its sign), or 120 K (23%; +40 K) if their carbon can become graphite, against 85 K for guessing their median. Many of the published ones are only upper bounds, and one is disputed. On the old cases, which are no test of the changes, it grew the metal in 19 of the 24 that did (RPBE in 4, and rev-vdW-DF2 in 2 if every adsorbate crowds every other), and wrongly in 3 of the 11 that didn't. It was off by 78 K (16%; +58 K) in 18 lowest reported temperatures of growth, against 47 K for guessing, and by 267 K (50%; +255 K) in 8 of decomposition, or 126 K (24%; +37 K) with graphite, against 86 K. Temperatures outside 50 to 650 °C count as those ends, and without graphite 9 of the 15 precursors didn't decompose below 650 °C. Most of the processes that grew the metal burn the ligands of Ru, Rh or Ir, and none confirms the model's growth from a chloride, or of a silicide or an aluminide.", "Against the tabulated enthalpies of 26 whole reactions of 12 precursors (halides, carbonyls and RuO₄), for each molecule of precursor, the mean absolute error was 1.57 eV (47% of the mean size) in rev-vdW-DF2, 1.59 (47%) in r²SCAN+rVV10, 1.94 (57%) in optB88-vdW and 1.76 (52%) in RPBE. Every one was too far uphill in every method, so the methods' spread doesn't show this error. VASP repeated three of them in all but RPBE, and was a further 0.05 to 0.36 eV uphill (2% to 13% of the error). In rev-vdW-DF2, 93 differences between them of over 0.3 eV (5.1 on average) were 15% off, and 95% had the right sign. So rev-vdW-DF2 missed our pass mark (0.5 eV and 15%). For 3 that burn two precursors' ligands, the mean absolute error was 5.53 eV (8.9% of the mean size) in rev-vdW-DF2, 4.46 (7.1%) in r²SCAN+rVV10, 5.67 (9.1%) in optB88-vdW and 4.88 (7.8%) in RPBE. So rev-vdW-DF2 missed our pass mark (the same).", "Against 15 barriers of small molecules on Ru, Rh, Ir and NiAl, derived from measurements (three are those of functionals that match molecular beams, one of them RPBE), the mean absolute error was 0.41 eV (46% of the mean size) in rev-vdW-DF2, 0.50 (55%) in r²SCAN+rVV10, 0.35 (39%) in optB88-vdW and 0.16 (18%) in RPBE. On average rev-vdW-DF2 put the 7 from the gas 0.56 eV (77%) too low, the 5 splittings on the surface 0.29 eV (31%) too low and the 3 recombinations 0.28 eV (22%) too high. In rev-vdW-DF2, 29 differences between them of over 0.2 eV (0.87 on average) were 58% off, and 86% had the right sign. So rev-vdW-DF2 missed our pass mark (0.2 eV and 25%, with differences under 50% off and 85% right in sign). RPBE met it. Trends between faces are barely tested. No measured case had a halogen, a precursor or a large ligand, or was on Mo or a silicide.", "Against 9 binding energies of H, O and small molecules on Ru, Rh and Ir, derived from measurements, the mean absolute error was 0.33 eV (29% of the mean size) in rev-vdW-DF2, 0.49 (43%) in r²SCAN+rVV10, 0.33 (29%) in optB88-vdW and 0.29 (25%) in RPBE. In rev-vdW-DF2, all of them were too strong. RPBE's error is mostly that of NH₃ and two alkanes, which it binds too weakly or not at all. In rev-vdW-DF2, 7 differences between them of over 0.2 eV (0.61 on average) were 25% off, and 100% had the right sign. So rev-vdW-DF2 missed our pass mark (0.2 eV and 25%, with differences under 50% off and 85% right in sign). Trends between faces are barely tested. No measured case had a halogen, a precursor or a large ligand, or was on Mo or a compound."], "this_network": {"fragments": 68, "steps": {"with a saddle": 99, "with no saddle on their lowest proposed path": 2, "with an estimated top": 2, "dropped, since a fragment of theirs falls apart by itself": 1}, "layers": 16}, "how_steps_are_given": "Each functional's list is the reaction energy and the barrier (electronic, in eV), and log10 of the rate constant per second at 200, 300 and 400 °C. All are for the bare face, and count from reactants that lie apart, so crowding changes them. A rate is the constant times each reactant's coverage, and a landing's is for one site at its dose's pressure. The bonds and the prefactor are rev-vdW-DF2's, and the prefactor goes with the electronic barrier at 300 °C. The lists of fastest steps rank only scissions, chosen transfers and desorption, and not additions or most other reverse steps, which may be faster.", "cycle": {"simulation": "rev-vdW-DF2's at 400 °C", "outcome": "etching, with solid SiO2 favoured", "route": "A closed route for one unit of film, which doesn't run at any useful rate. It's pieced together from the commonest steps in any of that simulation's cycles, with a preference for taking up a co-reactant and for ordinary by-products. On balance this route takes up no H2.", "net": {"reaction": "Nb(CH3O)5(g) + 2 SiHCl3(g) → NbSi2(s) + 5 HCHO(g) + 1/2 H2(g) + 6 HCl(g)", "electronic energy, and free energy at 200, 300 and 400 °C with each gas at 1 bar, in eV": {"rev-vdW-DF2": [11.96, 5.46, 4.32, 3.18], "r²SCAN+rVV10": [13.13, 6.63, 5.49, 4.35], "optB88-vdW": [12.67, 6.16, 5.02, 3.88], "RPBE": [10.76, 4.26, 3.11, 1.98]}, "agreement": "The functionals agree on the sign at 300 °C, where they differ by up to 2.38 eV, or 53% of its mean size.", "by_other_methods": {"about": "Enthalpy at 298 K, partly from measurement. The gases and the solid's free atoms are in each method, in Gaussians, with rev-vdW-DF2's vibrations. The atoms condense by their elements' measured enthalpies of sublimation (CRC Handbook, 2000), and a compound forms from its elements in rev-vdW-DF2. It has no spin–orbit coupling, whose lowering of a heavy atom would put deposition further downhill. No rate or simulation uses it. Against the tabulated enthalpies of 12 reductions of gaseous halides and oxides by H₂, the mean absolute error was 0.46 eV (20% of the mean size) in ωB97M-V, 0.55 (23%) in ωB97M(2) and 0.35 (15%) in CCSD(T). So ωB97M-V missed our pass mark (0.5 eV and 15%). On the 26 reactions by which the slabs' methods were checked, the mean absolute error was 0.72 eV (21% of the mean size) in ωB97M-V, 0.85 (25%) in ωB97M(2) and 0.32 (9.4%) in CCSD(T). On the 3 that burn ligands, the mean absolute error was 1.68 eV (2.7% of the mean size) in ωB97M-V, 1.68 (2.7%) in ωB97M(2) and 0.32 (2.1%) in CCSD(T) (on the 1 that gave a value). No scored case had Rh or Ir.", "enthalpy_at_25_°C_eV": {"CCSD(T)": 10.24, "ωB97M-V": 10.45, "ωB97M(2)": 10.55}}}, "doses": [{"dose": "Nb(CH3O)5", "sum": "3/7 NbSi2(s) + Nb(CH3O)5(g) → 2/7 Nb5Si3(s) + 5 HCHO(g) + 5/2 H2(g)", "steps": [{"step": "Nb(CH3O)5(g) → Nb(CH3O)5*", "rev-vdW-DF2": [-2.5, 0.0, 3.7, 3.7, 3.6], "r²SCAN+rVV10": [-2.87, 0.0, 3.7, 3.7, 3.6], "optB88-vdW": [-2.5, 0.0, 3.7, 3.7, 3.6], "RPBE": [-0.08, 0.0, -6.1, -6.0, -5.9]}, {"step": "Nb(CH3O)5* → Nb(CH3O)4* + CH3O*", "rev-vdW-DF2": [-0.51, 0.12, 12.1, 12.3, 12.4], "r²SCAN+rVV10": [-0.53, 0.12, 12.1, 12.3, 12.4], "optB88-vdW": [-0.5, 0.11, 12.1, 12.3, 12.5], "RPBE": [-0.76, 0.0, 13.0, 13.1, 13.1], "bonds_at_the_saddle": "Nb–O 2.84 Å", "log10_prefactor": 13.3}, {"step": "Nb(CH3O)4* → Nb(CH3O)3* + CH3O*", "note": "Its lowest proposed path had no saddle. Any further barrier is the height of a pose on that path over the lowest one.", "rev-vdW-DF2": [-0.45, 0.02, 13.0, 13.1, 13.1], "r²SCAN+rVV10": [-0.45, 0.03, 13.0, 13.1, 13.1], "optB88-vdW": [-0.41, 0.02, 13.0, 13.1, 13.1], "RPBE": [-0.51, 0.0, 13.0, 13.1, 13.1], "log10_prefactor": 13.3}, {"step": "Nb(CH3O)3* → Nb(CH3O)2* + CH3O*", "rev-vdW-DF2": [-0.41, 0.28, 10.2, 10.7, 11.0], "r²SCAN+rVV10": [-0.5, 0.02, 12.9, 12.9, 13.0], "optB88-vdW": [-0.39, 0.22, 10.8, 11.2, 11.4], "RPBE": [-0.59, 0.34, 9.4, 10.1, 10.5], "bonds_at_the_saddle": "Nb–O 2.65 Å", "log10_prefactor": 13.1}, {"step": "Nb(CH3O)2* → Nb(CH3O)* + CH3O*", "rev-vdW-DF2": [-0.32, 0.12, 11.5, 11.7, 11.9], "r²SCAN+rVV10": [-0.38, 0.13, 11.4, 11.7, 11.8], "optB88-vdW": [-0.29, 0.11, 11.6, 11.8, 12.0], "RPBE": [-0.33, 0.01, 12.7, 12.7, 12.7], "bonds_at_the_saddle": "Nb–O 2.99 Å", "log10_prefactor": 12.8}, {"step": "Nb(CH3O)* → Nb* + CH3O*", "rev-vdW-DF2": [0.53, 1.21, -1.5, 0.7, 2.3], "r²SCAN+rVV10": [0.28, 1.11, -0.4, 1.7, 3.1], "optB88-vdW": [0.52, 1.19, -1.2, 1.0, 2.5], "RPBE": [0.91, 1.45, -4.0, -1.3, 0.6], "bonds_at_the_saddle": "Nb–O 2.70 Å", "log10_prefactor": 11.4}, {"step": "CH3O* → HCHO* + H*", "times": "5", "rev-vdW-DF2": [0.26, 1.55, -2.7, -0.1, 1.7], "r²SCAN+rVV10": [0.25, 1.51, -2.2, 0.3, 2.1], "optB88-vdW": [0.23, 1.63, -3.5, -0.8, 1.2], "RPBE": [0.51, 1.65, -3.7, -0.9, 1.0], "bonds_at_the_saddle": "C–H 1.65 Å", "log10_prefactor": 13.6}, {"step": "HCHO* → HCHO(g)", "times": "5", "rev-vdW-DF2": [1.91, 1.91, -1.9, 1.5, 3.8], "r²SCAN+rVV10": [2.11, 2.11, -4.0, -0.2, 2.3], "optB88-vdW": [1.98, 1.98, -2.6, 0.9, 3.3], "RPBE": [1.1, 1.1, 6.8, 8.7, 9.9], "log10_prefactor": 18.3}, {"step": "2 H* → H2*", "times": "5/2", "note": "Its top is the highest of several saddles.", "rev-vdW-DF2": [0.68, 1.35, -0.7, 1.9, 3.7], "r²SCAN+rVV10": [0.78, 1.51, -2.5, 0.4, 2.5], "optB88-vdW": [0.68, 1.31, -0.3, 2.2, 4.0], "RPBE": [0.61, 1.27, 0.1, 2.6, 4.3], "bonds_at_the_saddle": "H–H 0.77 Å", "log10_prefactor": 13.7}, {"step": "H2* → H2(g)", "times": "5/2", "rev-vdW-DF2": [0.23, 0.23, 13.0, 13.1, 13.1], "r²SCAN+rVV10": [0.3, 0.3, 12.4, 12.8, 13.1], "optB88-vdW": [0.16, 0.16, 13.0, 13.1, 13.1], "RPBE": [0.02, 0.02, 13.0, 13.1, 13.1], "log10_prefactor": 15.1}, {"step": "Nb* → Nb(s)", "reaction_energy_eV": {"rev-vdW-DF2": -0.3, "r²SCAN+rVV10": 0.05, "optB88-vdW": -0.34, "RPBE": -0.16}}, {"step": "5/7 NbSi2(s) → 1/7 Nb5Si3(s) + Si*", "times": "3/5", "reaction_energy_eV": {"rev-vdW-DF2": 0.27, "r²SCAN+rVV10": 0.28, "optB88-vdW": 0.15, "RPBE": 0.23}}, {"step": "5/3 Nb(s) + Si* → 1/3 Nb5Si3(s)", "times": "3/5", "reaction_energy_eV": {"rev-vdW-DF2": -1.65, "r²SCAN+rVV10": -1.94, "optB88-vdW": -1.52, "RPBE": -1.67}}]}, {"dose": "SiHCl3", "sum": "2/7 Nb5Si3(s) + 2 SiHCl3(g) → 10/7 NbSi2(s) + 2 HCl(g) + 4 Cl*", "steps": [{"step": "SiHCl3(g) → SiHCl3*", "times": "2", "rev-vdW-DF2": [-0.4, 0.0, 4.8, 4.8, 4.7], "r²SCAN+rVV10": [-0.4, 0.0, 4.8, 4.8, 4.8], "optB88-vdW": [-0.5, 0.0, 4.8, 4.8, 4.8], "RPBE": [0.21, 0.21, -1.0, -0.3, 0.2]}, {"step": "SiHCl3* → SiCl3* + H*", "times": "2", "rev-vdW-DF2": [-0.94, 0.14, 10.8, 11.0, 11.1], "r²SCAN+rVV10": [-0.9, 0.14, 10.7, 10.9, 11.1], "optB88-vdW": [-0.79, 0.21, 10.0, 10.3, 10.6], "RPBE": [-0.47, 0.43, 7.7, 8.4, 8.9], "bonds_at_the_saddle": "Si–H 1.55 Å", "log10_prefactor": 12.2}, {"step": "SiCl3* → SiCl2* + Cl*", "times": "2", "rev-vdW-DF2": [-0.39, 0.12, 11.2, 11.4, 11.6], "r²SCAN+rVV10": [-0.5, 0.15, 10.9, 11.1, 11.3], "optB88-vdW": [-0.38, 0.15, 10.9, 11.1, 11.3], "RPBE": [-0.44, 0.2, 10.4, 10.8, 11.0], "bonds_at_the_saddle": "Cl–Si 2.42 Å", "log10_prefactor": 12.5}, {"step": "SiCl2* → SiCl* + Cl*", "times": "2", "rev-vdW-DF2": [-0.88, 0.21, 10.2, 10.6, 10.9], "r²SCAN+rVV10": [-0.96, 0.3, 9.2, 9.8, 10.2], "optB88-vdW": [-0.76, 0.31, 9.1, 9.7, 10.1], "RPBE": [-0.69, 0.27, 9.6, 10.1, 10.4], "bonds_at_the_saddle": "Si–Cl 2.34 Å", "log10_prefactor": 12.4}, {"step": "SiCl* → Cl* + Si*", "times": "2", "rev-vdW-DF2": [-0.1, 0.69, 5.3, 6.6, 7.5], "r²SCAN+rVV10": [-0.1, 0.89, 3.1, 4.8, 5.9], "optB88-vdW": [-0.16, 0.71, 5.1, 6.4, 7.3], "RPBE": [0.0, 0.83, 3.8, 5.3, 6.4], "bonds_at_the_saddle": "Si–Cl 2.62 Å", "log10_prefactor": 12.6}, {"step": "1/7 Nb5Si3(s) + Si* → 5/7 NbSi2(s)", "times": "2", "reaction_energy_eV": {"rev-vdW-DF2": -0.27, "r²SCAN+rVV10": -0.28, "optB88-vdW": -0.15, "RPBE": -0.23}}, {"step": "Cl* + H* → HCl*", "times": "2", "rev-vdW-DF2": [1.67, 1.72, -4.6, -1.4, 0.9], "r²SCAN+rVV10": [1.86, 1.88, -6.3, -2.8, -0.3], "optB88-vdW": [1.62, 1.7, -4.4, -1.2, 1.0], "RPBE": [1.36, 1.48, -2.0, 0.8, 2.7], "bonds_at_the_saddle": "Cl–H 1.36 Å", "log10_prefactor": 13.7}, {"step": "HCl* → HCl(g)", "times": "2", "rev-vdW-DF2": [0.23, 0.23, 11.8, 12.1, 12.3], "r²SCAN+rVV10": [0.23, 0.23, 11.9, 12.1, 12.3], "optB88-vdW": [0.27, 0.27, 11.4, 11.8, 12.0], "RPBE": [-0.02, 0.0, 13.0, 13.1, 13.1], "log10_prefactor": 14.1}]}, {"dose": "H2", "sum": "2 H2(g) + 4 Cl* → 4 HCl(g)", "steps": [{"step": "H2(g) → H2*", "times": "2", "rev-vdW-DF2": [-0.23, 0.0, 5.5, 5.3, 5.2], "r²SCAN+rVV10": [-0.3, 0.0, 5.8, 5.7, 5.7], "optB88-vdW": [-0.16, 0.0, 4.9, 4.8, 4.7], "RPBE": [-0.02, 0.0, 3.3, 3.5, 3.6]}, {"step": "H2* → 2 H*", "times": "2", "note": "Its top is the highest of several saddles.", "rev-vdW-DF2": [-0.68, 0.67, 6.6, 7.8, 8.7], "r²SCAN+rVV10": [-0.78, 0.73, 6.0, 7.3, 8.3], "optB88-vdW": [-0.68, 0.63, 7.0, 8.2, 9.1], "RPBE": [-0.61, 0.65, 6.8, 8.0, 8.9], "bonds_at_the_saddle": "H–H 0.77 Å", "log10_prefactor": 13.7}, {"step": "Cl* + H* → HCl*", "times": "4", "values": "as above"}, {"step": "HCl* → HCl(g)", "times": "4", "values": "as above"}]}]}, "competing_reactions": {"fastest_steps_of_each_reactant_and_ligand": {"Nb(CH3O)5*": [{"step": "Nb(CH3O)5* → Nb(CH3O)4* + CH3O*", "values": "as above"}, {"step": "Nb(CH3O)5* + H* → Nb(CH3O)4* + CH3OH*", "rev-vdW-DF2": [0.79, 1.4, -0.5, 2.1, 3.9], "r²SCAN+rVV10": [0.89, 1.55, -2.1, 0.7, 2.7], "optB88-vdW": [0.82, 1.43, -0.8, 1.8, 3.6], "RPBE": [0.32, 1.34, 0.1, 2.6, 4.3], "bonds_at_the_saddle": "Nb–O 2.35 Å, O–H 1.26 Å", "log10_prefactor": 14.4}, {"step": "Nb(CH3O)5* → Nb(CH3O)5(g)", "rev-vdW-DF2": [2.5, 2.5, -3.1, 1.4, 4.5], "r²SCAN+rVV10": [2.87, 2.87, -7.0, -1.9, 1.7], "optB88-vdW": [2.5, 2.5, -3.0, 1.4, 4.5], "RPBE": [0.08, 0.08, 13.0, 13.1, 13.1], "log10_prefactor": 23.4}], "SiHCl3*": [{"step": "SiHCl3* → SiHCl3(g)", "rev-vdW-DF2": [0.4, 0.4, 12.3, 12.8, 13.1], "r²SCAN+rVV10": [0.4, 0.4, 12.3, 12.8, 13.1], "optB88-vdW": [0.5, 0.5, 11.2, 11.9, 12.4], "RPBE": [-0.21, 0.0, 13.0, 13.1, 13.1], "log10_prefactor": 16.3}, {"step": "SiHCl3* → SiHCl2* + Cl*", "note": "Its top isn't a converged saddle, but is held where a learned potential's was.", "rev-vdW-DF2": [-1.12, 0.05, 11.6, 11.7, 11.7], "r²SCAN+rVV10": [-1.18, 0.03, 11.9, 11.9, 11.9], "optB88-vdW": [-0.98, 0.14, 10.7, 10.9, 11.1], "RPBE": [-0.65, 0.27, 9.3, 9.7, 10.1], "log10_prefactor": 12.1}, {"step": "SiHCl3* → SiCl3* + H*", "values": "as above"}], "H2*": [{"step": "H2* → H2(g)", "values": "as above"}, {"step": "H2* → 2 H*", "values": "as above"}], "CH3O*": [{"step": "CH3O* → CH3* + O*", "rev-vdW-DF2": [-1.26, 1.38, -0.2, 2.3, 4.0], "r²SCAN+rVV10": [-1.35, 1.46, -1.0, 1.6, 3.4], "optB88-vdW": [-1.32, 1.27, 1.1, 3.3, 4.8], "RPBE": [-1.09, 1.47, -1.1, 1.5, 3.3], "bonds_at_the_saddle": "C–O 2.10 Å", "log10_prefactor": 14.4}, {"step": "CH3O* → HCHO* + H*", "values": "as above"}]}, "the_precursor_alone": {"about": "One dose and purge of the precursor on the clean face at 400 °C, in rev-vdW-DF2's simulation.", "gases_given_off_less_taken_up_per_nm2": {"H2(g)": 15, "C2H2(g)": 7.5, "Nb(CH3O)5(g)": -3.2, "HCHO(g)": 0.82, "C2H4(g)": 0.029, "CH3OH(g)": 0.013, "CH4(g)": 0.0072}, "left_on_each_nm2": {"O*": 15, "Si*": 1.5, "SiOCH3*": 0.36}, "one_of_its_routes": "3/7 NbSi2(s) + Nb(CH3O)5(g) → 2/7 Nb5Si3(s) + 5/2 C2H2(g) + 5 H2(g) + 5 O*", "steps": [{"step": "Nb(CH3O)5(g) → Nb(CH3O)5*", "values": "as above"}, {"step": "Nb(CH3O)5* → Nb(CH3O)4* + CH3O*", "values": "as above"}, {"step": "Nb(CH3O)4* → Nb(CH3O)3* + CH3O*", "values": "as above"}, {"step": "Nb(CH3O)3* → Nb(CH3O)2* + CH3O*", "values": "as above"}, {"step": "Nb(CH3O)2* → Nb(CH3O)* + CH3O*", "values": "as above"}, {"step": "Nb(CH3O)* → Nb* + CH3O*", "values": "as above"}, {"step": "CH3O* → CH3* + O*", "times": "5", "values": "as above"}, {"step": "CH3* → CH2* + H*", "times": "5", "rev-vdW-DF2": [0.09, 0.91, 4.4, 5.9, 6.9], "r²SCAN+rVV10": [0.06, 0.94, 4.1, 5.6, 6.7], "optB88-vdW": [0.11, 0.94, 4.1, 5.6, 6.7], "RPBE": [0.25, 0.93, 4.2, 5.7, 6.7], "bonds_at_the_saddle": "C–H 1.76 Å", "log10_prefactor": 13.9}, {"step": "CH2* → CH* + H*", "times": "5", "rev-vdW-DF2": [-0.16, 0.54, 8.4, 9.2, 9.8], "r²SCAN+rVV10": [-0.18, 0.64, 7.4, 8.4, 9.1], "optB88-vdW": [-0.17, 0.58, 8.0, 8.9, 9.5], "RPBE": [-0.1, 0.6, 7.8, 8.7, 9.4], "bonds_at_the_saddle": "C–H 1.62 Å", "log10_prefactor": 14.0}, {"step": "2 CH* → C2H2*", "times": "5/2", "rev-vdW-DF2": [0.37, 1.13, 1.4, 3.5, 5.0], "r²SCAN+rVV10": [0.37, 1.32, -0.6, 1.9, 3.6], "optB88-vdW": [0.4, 1.22, 0.5, 2.7, 4.3], "RPBE": [0.22, 1.16, 1.1, 3.3, 4.8], "bonds_at_the_saddle": "C–C 1.82 Å", "log10_prefactor": 13.4}, {"step": "C2H2* → C2H2(g)", "times": "5/2", "rev-vdW-DF2": [2.67, 2.67, -10.6, -5.8, -2.4], "r²SCAN+rVV10": [2.96, 2.96, -13.6, -8.3, -4.5], "optB88-vdW": [2.61, 2.61, -9.9, -5.2, -1.9], "RPBE": [2.07, 2.07, -4.2, -0.5, 2.1], "log10_prefactor": 17.8}, {"step": "2 H* → H2*", "times": "5", "values": "as above"}, {"step": "H2* → H2(g)", "times": "5", "values": "as above"}, {"step": "Nb* → Nb(s)", "values": "as above"}, {"step": "5/7 NbSi2(s) → 1/7 Nb5Si3(s) + Si*", "times": "2", "values": "as above"}, {"step": "1/2 Nb(s) + Si* → 1/2 NbSi2(s)", "times": "2", "reaction_energy_eV": {"rev-vdW-DF2": -0.68, "r²SCAN+rVV10": -0.78, "optB88-vdW": -0.56, "RPBE": -0.66}}]}, "by_thermodynamics": {"about": "Each reactant's most favourable overall reaction by itself or with the film, whatever its rate, among the calculated solids and this network's gases, by rev-vdW-DF2's free energy at 300 °C.", "Nb(CH3O)5": {"reaction": "13/6 NbSi2(s) + Nb(CH3O)5(g) → 5/2 SiO2(s) + 19/6 NbC(s) + 11/6 SiC(s) + 15/2 H2(g)", "electronic energy, and free energy at 200, 300 and 400 °C with each gas at 1 bar, in eV": {"rev-vdW-DF2": [-8.63, -12.94, -13.51, -14.09], "r²SCAN+rVV10": [-9.37, -13.68, -14.24, -14.82], "optB88-vdW": [-9.57, -13.88, -14.44, -15.02], "RPBE": [-5.64, -9.95, -10.52, -11.1]}, "agreement": "The functionals agree on the sign at 300 °C, where they differ by up to 3.92 eV, or 30% of its mean size."}, "SiHCl3": {"reaction": "SiHCl3(g) → 1/4 Si(s) + 3/4 SiCl4(g) + 1/2 H2(g)", "electronic energy, and free energy at 200, 300 and 400 °C with each gas at 1 bar, in eV": {"rev-vdW-DF2": [-0.01, -0.08, -0.09, -0.1], "r²SCAN+rVV10": [0.0, -0.07, -0.08, -0.09], "optB88-vdW": [0.0, -0.06, -0.07, -0.09], "RPBE": [0.08, 0.01, 0.0, -0.01]}, "agreement": "The functionals disagree on the sign at 300 °C, where they differ by up to 0.09 eV."}, "H2": "none"}, "decomposition_in_the_gas": {"method": "Single points in Gaussian bases in our DFT code, on PBE0-D3(BJ) structures, for the single steps that a search with the learned potential OrbMol-v2 found likeliest. Saddles have transition-state theory's rates, and bonds that break without one a ceiling, from rejoining at every collision. The rates are for 10 Pa of the vapour in 100 Pa of N2, and are forward ones alone, so less is lost where the products rejoin. Surfaces, chains and routes of several steps aren't counted, and can be far faster. Against 5 measured rates of silanes' and aluminium alkyls' eliminations at high pressure, the rates were off by a mean factor of 18.1 in ωB97M-V, 19.8 in PBE0-D3(BJ) and 86.0 in r²SCAN-D4. As free-energy barriers, in ωB97M-V, 8 differences between them of over 0.2 eV (0.68 on average) were 29% off, and 100% had the right sign. So ωB97M-V missed our pass mark (tenfold, with differences under 50% off and 85% right in sign). No transition metal's rate was checked, nor the slowing at low pressure. These rates aren't in the simulation.", "Nb(CH3O)5": {"fastest_at_400_°C": "Nb(CH3O)5 → Nb(CH3O)3(HCHO) + CH3OH", "doubts": ["Some of these results are doubtful; see the notes after them."], "log10 of the calculated channels' forward rate per second at 200, 300 and 400 °C": {"ωB97M-V": [-7.9, -4.1, -1.6], "PBE0-D3(BJ)": [-6.3, -3.0, -0.7], "r²SCAN-D4": [-6.2, -2.9, -0.6], "ωB97M(2)": [-7.8, -3.9, -1.5], "CCSD(T)": [-7.5, -3.8, -1.3]}, "notes_on_the_results": {"doubts": ["The total lacks Nb(CH3O)5 → NbH(CH3O)4 + HCHO, which has no rate but may be faster.", "The splitting of Nb2(CH3O)10 isn't counted as decomposition. In ωB97M-V, 0.433% of the formula units in 10 Pa are single Nb(CH3O)5 at 100 °C, and 100% at 400 °C. The total lacks their reactions with each other, and the oligomers' own channels."]}}, "SiHCl3": {"fastest_at_400_°C": "SiHCl3 → SiCl2 + HCl", "log10 of the calculated channels' forward rate per second at 200, 300 and 400 °C": {"ωB97M-V": [-18.0, -12.5, -8.6], "PBE0-D3(BJ)": [-16.2, -11.0, -7.4], "r²SCAN-D4": [-15.6, -10.5, -7.0], "ωB97M(2)": [-18.8, -13.1, -9.2], "CCSD(T)": [-18.4, -12.8, -8.9]}}, "H2": {"fastest_at_400_°C": "H2 → 2 H", "log10 of a ceiling on the calculated channels' forward rate per second at 200, 300 and 400 °C": {"ωB97M-V": [-39.8, -31.6, -25.8], "PBE0-D3(BJ)": [-38.0, -30.1, -24.5], "r²SCAN-D4": [-39.4, -31.3, -25.6], "ωB97M(2)": [-39.8, -31.6, -25.8], "CCSD(T)": [-40.2, -31.9, -26.1]}}}}, "simulated_growth": {"about": "Simulated every 25 °C. Growth is the metal's atoms a nm² in the last cycle, and counts from 0.15. It's unlimited, as in chemical vapour deposition, if it's over 30 or if a dose of the precursor by itself still deposits over a quarter as much after 200 to 1,900 s of it, on the shared steps, which lack any traps or routes that this cycle's add. That deposit may then still be changing, by tenfold or more. What one reactant deposits otherwise is named at about that share, and etching is a net loss of the metal. Such rates assume an endless supply of gas. Self-limited growth needn't be saturated, since the cycle may clear the residues that stop a reactant by itself. A window is where growth is self-limited, the metal's share of the deposit is within 9 at.% of the film's, the precursor doesn't go on depositing with its residues, and no foreign solid is named. One is named only if it's favoured at the end of every dose (in unlimited growth, of the precursor's), among the elements and the incomplete set of compounds, nearly all binary, that were calculated. The face also has to hold over one atom a nm² of each of its foreign elements, even if only in whole ligands, so a solid may be favoured within a window too. Of several, the one that gains most for each of its atoms is named, though another may be more stable. All four functionals put every checked deposition from a halide, a carbonyl or RuO4 too far uphill, by about half of its enthalpy's mean size, so a lack of growth, or etching, may be false even where they agree.", "doubt": "The precursor's carbon has no sink in the model's main runs, so any that stays shuts the face, and limits the growth by assumption. A lack of deposition by the precursor alone, or a window's upper end, is therefore no sign that it's stable. In the other limit, if its carbon can also become graphite with no barrier, which may be too easy, the precursor alone still stops up to 650 °C in rev-vdW-DF2. Other residues, or fragments that don't reach bare C, can still shut the face, so that is no sign of stability either. Near or below the simulated amounts of Cl*, O* and Si*, DFT's layers rebuild the face or react, so their saturation is unsure, and a real face may go on reacting.", "rev-vdW-DF2": {"outcomes": {"50 to 75 °C": "no growth of NbSi2, with solid SiC favoured", "100 to 175 °C": "no growth of NbSi2, with solid C favoured", "200 to 325 °C": "no growth of NbSi2, with solid SiO2 favoured", "350 to 450 °C": "etching, with solid SiO2 favoured", "475 °C": "etching, with solid SiO2 favoured; a dose converts or removes nearly all of the main solid within reach, so the amounts may depend on that assumed depth", "500 °C": "etching, with solid NbO2 favoured; a dose converts or removes nearly all of the main solid within reach, so the amounts may depend on that assumed depth", "525 to 650 °C": "etching; a dose converts or removes nearly all of the main solid within reach, so the amounts may depend on that assumed depth"}, "°C": [100, 150, 200, 250, 300, 350, 400], "Nb in a cycle": [0, 0, 0, -0.018, -0.033, -0.22, -0.85], "Si in a cycle": [0, 0, 0, -0.035, -0.066, -0.45, -1.7], "Nb from the precursor alone, with no sink for its carbon": [0, 0.012, 0, 0, 0, 0, 0], "Nb from the precursor alone, if its residues can form solids, and its carbon graphite, with no barrier": [0, 0.012, 0.025, 0, 0, 0, 0], "still_changing_in_the_last_cycle": "125 and 200 °C", "C left in broken ligands by its first dose": [4.3, 5.1, 6.6, 9.7, 6.4, 3.1, 0.36], "at_325_°C_where_the_cycles_give_no_growth": {"left_on_each_nm2": {"O*": 16, "Cl*": 3.4, "SiOCH3*": 0.33, "Si*": 0.17}}}, "r²SCAN+rVV10": {"outcomes": {"50 °C": "no growth of NbSi2, with solid SiC favoured", "75 to 100 °C": "no growth of NbSi2, with solid NbC favoured", "125 to 200 °C": "no growth of NbSi2, with solid C favoured", "225 to 400 °C": "no growth of NbSi2, with solid SiO2 favoured", "425 to 550 °C": "etching, with solid SiO2 favoured", "575 °C": "etching, with solid SiO2 favoured; a dose converts or removes nearly all of the main solid within reach, so the amounts may depend on that assumed depth", "600 to 650 °C": "etching; a dose converts or removes nearly all of the main solid within reach, so the amounts may depend on that assumed depth"}, "°C": [100, 150, 200, 250, 300, 350, 400], "Nb in a cycle": [0.0062, 0, 0.0086, -0.0098, -0.024, 0, -0.066], "Si in a cycle": [0, 0, 0, -0.02, -0.047, -0.005, -0.13], "Nb from the precursor alone, with no sink for its carbon": [0, 0.012, 0, 0.028, 0, 0, 0], "Nb from the precursor alone, if its residues can form solids, and its carbon graphite, with no barrier": [0, 0.012, 0.0058, 0.032, 0.12, 0, 0], "still_changing_in_the_last_cycle": "175 °C", "C left in broken ligands by its first dose": [0.022, 1.0, 6.4, 8.7, 7.1, 3.6, 2.8], "at_400_°C_where_the_cycles_give_no_growth": {"left_on_each_nm2": {"O*": 16, "Cl*": 1.8, "Si*": 1.1}}}, "optB88-vdW": {"outcomes": {"50 to 75 °C": "no growth of NbSi2, with solid SiC favoured", "100 to 150 °C": "no growth of NbSi2, with solid C favoured", "175 to 275 °C": "no growth of NbSi2, with solid SiO2 favoured", "300 to 375 °C": "etching, with solid SiO2 favoured", "400 to 425 °C": "etching, with solid SiO2 favoured; a dose converts or removes nearly all of the main solid within reach, so the amounts may depend on that assumed depth", "450 to 650 °C": "etching; a dose converts or removes nearly all of the main solid within reach, so the amounts may depend on that assumed depth"}, "°C": [100, 150, 200, 250, 300, 350, 400], "Nb in a cycle": [0, 0, -0.013, -0.049, -0.17, -0.76, -2.5], "Si in a cycle": [0, -0.0067, -0.0089, -0.099, -0.34, -1.5, -5.1], "Nb from the precursor alone, with no sink for its carbon": [0, 0.019, 0.021, 0, 0, 0, 0], "Nb from the precursor alone, if its residues can form solids, and its carbon graphite, with no barrier": [0, 0.021, 0.014, 0, 0, 0, 0], "still_changing_in_the_last_cycle": "175 and 300 °C", "C left in broken ligands by its first dose": [4.8, 5.4, 8.6, 7.8, 4.0, 1.3, 0], "at_275_°C_where_the_cycles_give_no_growth": {"left_on_each_nm2": {"O*": 16, "Cl*": 4.5, "SiOCH3*": 0.52, "NbCl3*": 0.19}}}, "RPBE": {"outcomes": {"50 to 650 °C": "no growth of NbSi2"}, "°C": [100, 150, 200, 250, 300, 350, 400], "Nb in a cycle": [0, 0, 0, 0, 0, 0, 0], "Si in a cycle": [0, 0, 0, 0, 0.0065, 0.0057, 0], "Nb from the precursor alone, with no sink for its carbon": [0, 0, 0, 0, 0, 0, 0], "Nb from the precursor alone, if its residues can form solids, and its carbon graphite, with no barrier": [0, 0, 0, 0, 0, 0, 0], "still_changing_in_the_last_cycle": "350 to 375 and 550 to 650 °C", "where_the_film_loses_almost_only_Si,_which_can't_last": "450 to 525 °C", "C left in broken ligands by its first dose": [0, 0, 0, 0, 0, 0, 0], "at_400_°C_where_the_cycles_give_no_growth": {"left_on_each_nm2": {"Si*": 2.0}, "most_limiting_step": "Nb(CH3O)5* → Nb(CH3O)4* + CH3O*, in the dose and purge of Nb(CH3O)5. Its barrier on the bare face is 0.00 eV. Made ten times faster both ways, it raises the growth a few cycles later from 2.2e-05 to 3.9e-05, the most of 26 tried that pile up no residue. Over the last 20 of 200 more cycles the mean growth is 3.7e-05 with that haste, and 2.1e-05 without."}}, "rev-vdW-DF2, if every adsorbate crowds every other": {"50 °C": "no growth of NbSi2, with solid SiO2 favoured", "75 °C": "no growth of NbSi2, with solid SiC favoured", "100 to 175 °C": "no growth of NbSi2, with solid C favoured", "200 to 650 °C": "no growth of NbSi2, with solid SiO2 favoured"}, "rev-vdW-DF2, if a metal atom can join or leave the film with one halogen, as at a kink": {"50 to 75 °C": "no growth of NbSi2, with solid SiC favoured", "100 to 175 °C": "no growth of NbSi2, with solid C favoured", "200 to 325 °C": "no growth of NbSi2, with solid SiO2 favoured", "350 to 450 °C": "etching, with solid SiO2 favoured", "475 °C": "etching, with solid SiO2 favoured; a dose converts or removes nearly all of the main solid within reach, so the amounts may depend on that assumed depth", "500 °C": "etching, with solid NbO2 favoured; a dose converts or removes nearly all of the main solid within reach, so the amounts may depend on that assumed depth", "525 to 650 °C": "etching; a dose converts or removes nearly all of the main solid within reach, so the amounts may depend on that assumed depth"}}, "one_simulated_cycle": {"about": "Cycle 100 of rev-vdW-DF2's simulation at 400 °C, on each nm². Only the largest amounts are given.", "doses": [{"dose": "Nb(CH3O)5", "gases_given_off_less_taken_up": {}, "left_after_its_purge": {"O*": 15, "Si*": 1.8, "Cl*": 0.29}, "change_in_solids": {}}, {"dose": "SiHCl3", "gases_given_off_less_taken_up": {"SiCl2(g)": 21, "SiHCl3(g)": -19, "HCl(g)": 7.4, "H2(g)": 5.8, "NbCl4(g)": 0.71, "NbCl5(g)": 0.14, "SiH2Cl2(g)": 0.012}, "left_after_its_purge": {"O*": 15, "Cl*": 4.9, "SiCl*": 0.053}, "change_in_solids": {"NbSi2(s)": 0.38, "Nb5Si3(s)": -0.22, "Nb3Si2(s)": -0.061}}, {"dose": "H2", "gases_given_off_less_taken_up": {"HCl(g)": 4.8, "H2(g)": -2.4}, "left_after_its_purge": {"O*": 15, "Si*": 1.8, "Cl*": 0.29}, "change_in_solids": {"NbSi2(s)": -1.2, "Nb5Si3(s)": 0.22, "Nb3Si2(s)": 0.061}}]}, "simulated_window_up_to_400_°C": {"rev-vdW-DF2": "none", "r²SCAN+rVV10": "none", "optB88-vdW": "none", "RPBE": "none", "agreement": "No functional has one.", "rev-vdW-DF2, if every adsorbate crowds every other": "none", "rev-vdW-DF2, if a metal atom can join or leave the film with one halogen, as at a kink": "none"}}